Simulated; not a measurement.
{"formula": "KInSiS4", "space_group": "Cmcm", "property": "electric field gradients and quadrupole couplings", "method": {"name": "r²SCAN+rVV10", "program": "dft", "known_error": "In our tests on 74 crystals, 83 quadrupole couplings of various elements lay typically 10% from the measured ones, and within 25% four times in five, though small ones can be far off."}, "notes": ["The gradients are for atoms at rest. Vzz is the tensor's principal value of largest size. A coupling is the size of eQVzz/h, for the isotope's tabulated quadrupole moment Q (Stone, IAEA, INDC(NDS)-0833, 2021). A site's number counts its element's sites in the structure's order.", "Spin–orbit coupling is left out, which can move the gradients at and beside In. In our tests it moved some heavy elements' by next to nothing, and Bi's in Bi₂Se₃ by over half.", "The remaining notes are on the crystal's structure and ground state.", "The gap in r²SCAN+rVV10 is typically 20 to 30% too narrow, by our tests."], "caution": "Some of these results are doubtful; see the notes after them.", "values": {"sites": {"K": {"Vzz_1e21_V_per_m2": 2.83, "asymmetry": 0.64, "isotope": "39K", "quadrupole_coupling_size_MHz": 4.12, "highest_NQR_line_MHz": 2.2}, "In": {"Vzz_1e21_V_per_m2": 6.3, "asymmetry": 0.12, "Vzz_axis": "along a", "isotope": "115In", "quadrupole_coupling_size_MHz": 118, "highest_NQR_line_MHz": 19.6}, "Si": {"Vzz_1e21_V_per_m2": -0.38, "asymmetry": 0.81}, "S1": {"Vzz_1e21_V_per_m2": -13.4, "asymmetry": 0.73, "isotope": "33S", "quadrupole_coupling_size_MHz": 22.6, "highest_NQR_line_MHz": 12.2}, "S2": {"Vzz_1e21_V_per_m2": -12.6, "asymmetry": 0.68, "isotope": "33S", "quadrupole_coupling_size_MHz": 21.1, "highest_NQR_line_MHz": 11.4}}}, "structure": {"cell": {"a": 8.342, "b": 12.173, "c": 7.359}, "sites": [["K", "4a", 0, 0, 0], ["In", "4c", 0, 0.3738, 0.25], ["Si", "4c", 0, 0.6344, 0.25], ["S", "8f", 0, 0.2563, 0.5234], ["S", "8g", 0.2005, 0.5258, 0.25]], "relaxed_in": "r²SCAN+rVV10", "starting_structure": "a calculated one from the Alexandria database"}, "ground_state": {"method": "r²SCAN+rVV10", "program": "dft", "energy_above_hull_meV_per_atom": 64, "magnetic_order": "none"}, "notes_on_the_results": {"notes": ["By Löwdin's projections, In's p orbital along the axis of Vzz holds 0.47 electrons, and the two across it 0.50 each on average. These counts move charge from anions to cations, so they compare only between sites with like neighbours, and to about 0.03 electron. In our tests an imbalance of under 0.2 electron followed the gradient poorly.", "Where the asymmetry is near 1, Vzz's sign and axis say little."]}, "run_times": {"this_property": ["r²SCAN+rVV10 single point with electric field gradients (14 atoms, 5×5×5 k-mesh): 9 s on 16 vCPUs (Intel Xeon).", "r²SCAN+rVV10 single point (14 atoms, 5×5×5 k-mesh): 16 s on 16 vCPUs (Intel Xeon).", "Together these used 6.7 vCPU-minutes."]}}